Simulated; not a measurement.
{"series": "dissociative adsorption, as the site changes (reaction: Al(CH₃)₃(g) → Al(CH₃)₂* + CH₃*; crystal: InP; face: (110); cover of the other sites: none)", "what_changes": "the site", "about": "These values are gathered from the members' own records, and the series may have further members that aren't given here. A pair of members is compared in the methods that have both. The methods disagree on it if two put it in opposite orders, each by more than any stated margin, and it's otherwise too close to tell if one is within that margin. Signs are counted likewise. A percentage is null where the mean size is within the margin. Agreement between methods doesn't show that they're right.", "quantities": [{"quantity": "the adsorption energy, in eV", "methods_and_checks": ["Plane-wave PAW DFT on slabs in VASP 6.6.1, with no zero-point terms. A learned potential proposed the structures, r²SCAN+rVV10 converged them, and any other method is a single point on those. This sort of step missed our check against measurements. Against 3 measured activation energies of hydrides' and HCl's sticking on Si(001) and Ge(001), with zero-point terms added and the lowest of our mechanisms for each, r²SCAN+rVV10 was off by 0.33 eV on average (98% of their mean size), and too low in each. On the same structures the error was 0.26 eV (77%) in HSE06-D3(BJ), 0.21 eV (62%) in rev-vdW-DF2, 0.19 eV (57%) in RPBE. An apparent activation energy of sticking is only a rough measure of the saddle's energy from the gas. These checks, and any counts of repeated searches, are from calculations in our DFT code, another code. On our DFT code's structures for 81 cases, VASP's barriers and energies differed from that code's by a mean 0.016 eV in r²SCAN+rVV10 (1.4% of their mean size), by 0.009 eV or less in HSE06-D3(BJ) and RPBE (under 1%), and by 0.031 eV in rev-vdW-DF2 (3%). In the 38 quickest of 64 cases that were repeated whole, r²SCAN+rVV10's values differed by a median 0.013 eV (1%). But three of those searches ended with another path or site, and had values up to fourfold, or 1.5 eV, apart. RPBE has no dispersion term, so can put a state that dispersion binds, as it does a large adsorbed molecule, far too high. The methods' agreement is therefore also counted without it."], "members": [{"member": "at two bonded surface atoms (bare In and bare P)", "note": "In its lowest product a fragment is also bonded to a further atom of the surface, and other members may have missed such a form.", "r²SCAN+rVV10": -1.45, "HSE06-D3(BJ)": -1.57, "rev-vdW-DF2": -1.23, "RPBE": -0.21}, {"member": "at two top atoms that face each other across a trough (bare In and bare P)", "r²SCAN+rVV10": -1.45, "HSE06-D3(BJ)": -1.57, "rev-vdW-DF2": -1.24, "RPBE": -0.22}], "agreement": {"margin": 0.03, "all methods but RPBE": {"on_each_member's_sign": {"agree": 2, "disagree": 0}, "on_each_pair's_order": {"agree": 0, "disagree": 0, "too_close_to_tell": 1}}, "all methods": {"on_each_member's_sign": {"agree": 2, "disagree": 0}, "on_each_pair's_order": {"agree": 0, "disagree": 0, "too_close_to_tell": 1}}, "HSE06-D3(BJ) against r²SCAN+rVV10": {"on_each_member's_sign": {"agree": 2, "disagree": 0}, "on_each_pair's_order": {"agree": 0, "disagree": 0, "too_close_to_tell": 1}, "mean_difference": -0.12, "mean_absolute_difference_as_percent_of_the_mean_size": 8.3, "mean_absolute_difference_in_changes_between_members_as_percent_of_their_mean_size": null}, "rev-vdW-DF2 against r²SCAN+rVV10": {"on_each_member's_sign": {"agree": 2, "disagree": 0}, "on_each_pair's_order": {"agree": 0, "disagree": 0, "too_close_to_tell": 1}, "mean_difference": 0.215, "mean_absolute_difference_as_percent_of_the_mean_size": 14.8, "mean_absolute_difference_in_changes_between_members_as_percent_of_their_mean_size": null}, "RPBE against r²SCAN+rVV10": {"on_each_member's_sign": {"agree": 2, "disagree": 0}, "on_each_pair's_order": {"agree": 0, "disagree": 0, "too_close_to_tell": 1}, "mean_difference": 1.23, "mean_absolute_difference_as_percent_of_the_mean_size": 85.2, "mean_absolute_difference_in_changes_between_members_as_percent_of_their_mean_size": null}}}]}